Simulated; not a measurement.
{"formula": "Sr2Ag3Zn2", "space_group": "C2/m", "property": "Bader charges", "method": {"name": "r²SCAN, with Bader's analysis of the density", "program": "our DFT code", "known_error": "In our tests on over 100 crystals, our DFT code's and VASP's mean charges of an element differed by 0.01 e in the median, and by about 0.3 e at most, in perchlorates, where our DFT code's match a calculation with all the electrons."}, "notes": ["A Bader charge is not an oxidation state: in a salt it's usually smaller, and in an alloy it also counts how the atoms share the space.", "Our own script averages the atoms' charges, and gives any maximum of the density on a bond between two like atoms of a non-metal or metalloid to those atoms.", "Electrons between the atoms, as in an electride, count as an atom's unless the density has a maximum there."], "values": {"mean_charges_e": {"Sr": 1.32, "Ag": -0.69, "Zn": -0.29}, "mean_basin_volumes_Å3": {"Sr": 21.2, "Ag": 26.8, "Zn": 21.4}}, "structure": {"cell": {"a": 11.311, "b": 4.247, "c": 7.655, "beta": 115.83}, "sites": [["Sr", "4i", 0.3689, 0, 0.2411], ["Ag", "2a", 0, 0, 0], ["Ag", "4i", 0.1478, 0, 0.427], ["Zn", "4i", 0.3593, 0, 0.7934]], "relaxed_in": "r²SCAN", "starting_structure": "a calculated one from the Alexandria database"}, "ground_state": {"method": "r²SCAN", "program": "our DFT code", "energy_above_hull_meV_per_atom": 58, "magnetic_order": "none"}, "run_times": {"this_property": ["Our DFT code, r²SCAN single point with Bader charges (7 atoms, 525 k-points): 39 s on 4 vCPUs (AMD EPYC)."]}}